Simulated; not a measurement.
{"formula": "Rb2USi4O12", "space_group": "P-1", "property": "lattice thermal conductivity", "of": {"temperature_K": 300}, "method": {"name": "the phonons' Boltzmann equation with three-phonon, four-phonon and isotope scattering, and wave-like tunnelling between branches, on forces from r²SCAN", "program": "The DFT code, and phono3py 4.13, with our own scripts for the force constants, the four-phonon rates and the isotopes' scattering", "known_error": "In our test of r²SCAN near 300 K on 7 crystals with such strongly damped phonons, it was typically a factor of 1.4 from the measured value, and mostly too low. Our first tests had four-phonon rates from the quartic constants alone. With this record's method, on r²SCAN's or r²SCAN+rVV10's forces from the DFT code, 68 crystals' conductivities near 300 K lay a median of 12% above their measured values, and missed them by a factor of 1.3 on average. Most of those have no molecular ion."}, "notes": ["The conductivity is a mean over directions, for the perfect lattice as it is at 0 K, whether or not that survives to this temperature.", "The force constants were fitted to the forces in 142 randomly displaced supercells, with Born charges found by perturbation theory with r²SCAN.", "The strongest bonds set the cubic forces' share, which says little of a loosely held atom.", "The carriers' medians are weighted by the heat that each mode carries, and that of the free path needn't be the product of the other two. These medians follow whichever modes still carry the heat, so more scattering can raise them.", "Branches are counted from the lowest at each wavevector.", "The phonons' mesh has 105 wavevectors, and a listed mode's share of the heat is that of all its equivalent wavevectors together. The modes nearest Γ also stand for the longer waves that the mesh misses, so their shares, and those of the lowest frequencies, depend on the mesh.", "Tunnelling between branches is in the conductivity, and is left out of the shares of the heat and of the medians.", "An element's sites are numbered in the order in which the structure lists them.", "Wavevectors q are in the reciprocal axes of the conventional cell.", "The vibrations are calculated without spin–orbit coupling, which can shift them with such heavy atoms.", "The remaining notes are on the crystal's structure and ground state.", "Where empty 5f levels set the gap, that in r²SCAN can be far narrower than a hybrid functional's, and we haven't tested it against measurement.", "With spin–orbit coupling a gap in r²SCAN is usually too narrow, so it needn't be nearer the real one than the gap without."], "caution": "Some of these results are doubtful; see the notes after them.", "structure": {"cell": {"a": 6.826, "b": 8.348, "c": 11.243, "alpha": 72.92, "beta": 88.63, "gamma": 77.51}, "sites": [["Rb", "2i", 0.1788, 0.2302, 0.3538], ["Rb", "2i", 0.199, 0.1859, 0.993], ["U", "2i", 0.3214, 0.7853, 0.8278], ["Si", "2i", 0.0327, 0.8211, 0.289], ["Si", "2i", 0.2995, 0.7442, 0.5174], ["Si", "2i", 0.3233, 0.3636, 0.6232], ["Si", "2i", 0.3819, 0.6313, 0.1689], ["O", "2i", 0.0536, 0.0083, 0.8208], ["O", "2i", 0.148, 0.2597, 0.6377], ["O", "2i", 0.1408, 0.6462, 0.8598], ["O", "2i", 0.1639, 0.8611, 0.3922], ["O", "2i", 0.1693, 0.6723, 0.2373], ["O", "2i", 0.2189, 0.5661, 0.5674], ["O", "2i", 0.2764, 0.8441, 0.6187], ["O", "2i", 0.3718, 0.758, 0.0299], ["O", "2i", 0.4266, 0.4309, 0.1788], ["O", "2i", 0.4423, 0.3277, 0.7532], ["O", "2i", 0.4675, 0.3058, 0.5193], ["O", "2i", 0.496, 0.0783, 0.2023]], "relaxed_in": "r²SCAN", "starting_structure": "a measured one from the Crystallography Open Database"}, "values": {"conductivity_W_per_m_K": 0.82, "conductivity_by_axis_W_per_m_K": {"a": 1.0, "b": 0.61, "c": 0.82}, "principal_conductivities_W_per_m_K": [0.58, 0.81, 1.1], "isotopically_pure_conductivity_W_per_m_K": 0.82, "conductivity_in_100_nm_grains_W_per_m_K": 0.8, "conductivity_by_axis_within_one_100_nm_grain_W_per_m_K": {"a": 1.0, "b": 0.59, "c": 0.81}, "frequency_below_which_heat_is_carried_in_100_nm_grains_cm-1": {"50%": 166, "90%": 639}, "percent_of_heat_by_the_lowest_three_branches_in_100_nm_grains": 17, "lattice_thermal_diffusivity_mm2_per_s": 0.45, "isochoric_heat_capacity_MJ_per_m3_K": 1.8, "heat_carriers": {"median_free_path_nm": 1.2, "median_speed_km_per_s": 1.3, "median_lifetime_ps": 0.9, "percent_of_heat_capacity_that_carries_half_the_heat": 9.3}, "frequency_below_which_heat_is_carried_cm-1": {"50%": 159, "90%": 638}, "percent_of_heat_by_frequency_cm-1": {"0 to 100": 42, "100 to 200": 16, "200 to 300": 14, "300 to 400": 7, "400 to 500": 7, "500 to 600": 4, "600 to 700": 4, "700 to 800": 2, "800 to 900": 2, "over 900": 3}, "percent_of_heat_by_branch": {"1": 6, "2": 8, "3": 4, "4": 5, "5": 2, "6": 3, "7 to 114": 72}, "modes_that_carry_the_most_heat": [{"branch": 2, "at": "q = (1/7, 0, 0)", "equivalent_wavevectors": 2, "frequency_cm-1": 21, "speed_km_per_s": 2.8, "lifetime_ps": 7.8, "percent_of_heat": 2.6}, {"branch": 1, "at": "q = (0, 1/5, 0)", "equivalent_wavevectors": 2, "frequency_cm-1": 15, "speed_km_per_s": 1.8, "lifetime_ps": 12, "percent_of_heat": 2.2}, {"branch": 2, "at": "q = (0, 1/5, 0)", "equivalent_wavevectors": 2, "frequency_cm-1": 18, "speed_km_per_s": 2.2, "lifetime_ps": 7.0, "percent_of_heat": 1.9}, {"branch": 2, "at": "q = (1/7, 0, −1/3)", "equivalent_wavevectors": 2, "frequency_cm-1": 29, "speed_km_per_s": 2.3, "lifetime_ps": 3.7, "percent_of_heat": 1.1}, {"branch": 1, "at": "q = (1/7, 0, 0)", "equivalent_wavevectors": 2, "frequency_cm-1": 16, "speed_km_per_s": 2.1, "lifetime_ps": 5.3, "percent_of_heat": 1.0}, {"branch": 2, "at": "q = (1/7, 1/5, 0)", "equivalent_wavevectors": 2, "frequency_cm-1": 20, "speed_km_per_s": 1.8, "lifetime_ps": 5.0, "percent_of_heat": 0.9}, {"branch": 4, "at": "q = (1/7, 0, −1/3)", "equivalent_wavevectors": 2, "frequency_cm-1": 37, "speed_km_per_s": 2.3, "lifetime_ps": 2.5, "percent_of_heat": 0.7}, {"branch": 4, "at": "q = (1/7, 0, 0)", "equivalent_wavevectors": 2, "frequency_cm-1": 32, "speed_km_per_s": 2.9, "lifetime_ps": 1.9, "percent_of_heat": 0.7}], "heat_capacity_weighted_anharmonic_linewidth_percent_of_frequency": 4.2, "cubic_forces_at_classical_thermal_displacements_percent_of_harmonic": 14, "four_phonon_percent_of_heat_carrying_phonons_scattering": 13, "tunnelling_percent_of_conductivity": 48}, "ground_state": {"method": "r²SCAN", "program": "dft", "energy_above_hull_meV_per_atom": 0, "magnetic_order": "none"}, "notes_on_the_results": {"notes": ["The isotopes' scattering is by Tamura's formula, with each atom's density of modes from our own sum over 8,771 wavevectors, in place of phono3py's widths.", "The four-phonon rates are our own sum of the golden rule. Beside the quartic constants, their amplitude has the cubic ones in second order, which cancel much of the quartic term where stiff bonds swing.", "Resonances, which the three-phonon rates already count, are subtracted from the four-phonon ones, and a rate that then falls below zero is set to zero.", "The direction of the lowest principal value lies 12° from the normal to a and c.", "The conductivity along c may not be converged, since the mesh of phonons has no more wavevectors along c than the coarser one that checks it.", "The conductivity would be 9% higher without four-phonon scattering, and unchanged in the relaxation-time approximation.", "Our own correction for the longest sound waves, which phono3py's mesh samples poorly, gives 3% of the conductivity.", "The grains' walls are taken to scatter every phonon. The conductivity in grains includes 0.39 W/(m K) of tunnelling, which was calculated again with the walls' scattering added to the modes' widths. The values by axis within one grain include tunnelling.", "Tunnelling isn't calculated again for the mean values without four-phonon scattering and with one isotope of each element, but is held at 0.39 W/(m K).", "By the fitted force constants, the lowest optical mode at Γ is 28 cm⁻¹, with 90% of its kinetic energy on Rb (84% on Rb2); and the lowest mode of the waves that double the cell, at q = (0, 1/2, 1/2), is 23 cm⁻¹, with 68% of its kinetic energy on Rb (67% on Rb2) and 20% on O. Under 40 cm⁻¹ the fit can be off by tens of cm⁻¹, and can hide a weak instability. A mode can be low because its atoms are heavy, so these shares needn't show which atom is held most loosely.", "At 300 K its phonons are strongly damped. Heat then also shifts their frequencies, which is left out, and can change the value by a third or more.", "A separate calculation of its harmonic spectrum, by frozen waves, found no imaginary mode at its own wavevectors."]}, "run_times": {"this_property": ["Drawing of randomly displaced supercells: 7 s on 4 vCPUs (AMD EPYC).", "r²SCAN single point, 142 runs: from 10 s (114 atoms, 2 k-points) to 96 s (190 atoms, 4 k-points) on 16 vCPUs (Intel Xeon), summing to 71 min.", "r²SCAN single point, 4 runs (114 atoms, 1 k-point): 48 to 55 s each on 4 vCPUs (Intel Xeon), summing to 3.4 min.", "r²SCAN DFPT permittivity and Born charges with their ground state (38 atoms, 24 k-points, 32-point k-mesh for the field's response in a reduced basis): 9.4 min on 16 vCPUs (Intel Xeon).", "phono3py and our own script, phonon Boltzmann transport with three-phonon scattering and randomly sampled four-phonon processes, after a fit of force constants to given forces (38 atoms, 105 three-phonon q-points): 27 min on 60 vCPUs (AMD EPYC).", "Together these used 49 vCPU-hours."]}}